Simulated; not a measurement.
{"film": "amorphous In–Ga–Zn oxide (In:Ga:Zn = 2:3:1)", "defect": "one added H", "method": "Plane-wave PAW DFT in our DFT code, at the one k-point (¼, ¼, ¼) and at the film's own fixed lattice. r²SCAN found the structures, with the middle of a smooth cutoff at 330 eV in the searches and then at 540 eV. HSE06, DD-PBE0 and HISS are single points at those structures, at 510 eV. DD-PBE0 has 1/ε∞ = 0.282 of exact exchange, by the film's calculated ε∞, and HISS is a double range-separated hybrid. An even number of electrons was relaxed without spin, and then tested for a lower magnetic state in r²SCAN, but in the hybrids only at saddles with a narrow gap. \"HSE06, relaxed\" is no single point, but has each structure converged again in HSE06. At each charge DFT relaxed starting structures about the site, and for a full shell that stayed there a learned potential proposed more. The lowest form at the site was taken, which needn't be the lowest in the cell. Where hops were searched, it then settled, step by step, into any lower minimum that it reaches with its electrons kept, either over less than 0.2 eV or, if that minimum is no hop away, by a way no higher than its lowest hop. Values are for the settled form unless they say otherwise. H was searched throughout one sphere, of radius 3.5 Å about an O, so its forms lie at different places. At +1 it's a hydroxyl. At −1 it was searched as H⁻ on metal, and separately as a hydroxyl beside two electrons that metals trap within 4.2 Å of the H, and a level takes the lower of those in each method unless it says otherwise. That second search mostly began by drawing two metals together as the O between them made way. It had no learned potential, hops or settling, so how fast its form arises is unknown, and charge 0 wasn't started from it. A formation energy has the Fermi level at the conduction edge, counts O from ½O₂ and H from ½H₂ at rest, and has Kumagai and Oba's correction for a charge's images. A level (q/q′) is the Fermi level at which those charges tie. Levels are counted from the same method's conduction edge in the perfect cell, with its atoms at rest, so a negative one is in the gap and a positive one in the band. A hop moves an O or H by over 1.5 Å to another site, or changes what an H is bonded to. It keeps any trapped electrons at every minimum and saddle on its way, and in r²SCAN has a barrier back of at least 0.15 eV. Its barrier is r²SCAN's highest saddle over the start, with no zero-point energy or correction for images. Where it has several, those within 0.1 eV of that one were tested too, and some lower ones, as where its prefactor is large. Its rate adds the waiting time over any of them that lengthens the wait by a quarter or more in some method. An untested one may still be the slowest. A rate is along that one way, and counts no time in any minimum but the start. A hop's end may fall further. A single hop may be undone, so these aren't the activation energies of diffusion. Rates are from harmonic transition-state theory with quantum modes and no thermal expansion, times Skodje and Truhlar's tunnelling factor for a parabolic barrier. A prefactor is one saddle's rate divided by exp(−barrier/kT), so it includes the zero-point energy, which the barrier leaves out. Every method's rate has r²SCAN's prefactor, in which any other mode within 15 cm⁻¹ of zero counts as 15. A site that has no such form, as one that traps nothing, has no value. A hop is a site's lowest of its sort in r²SCAN, even where the defect would sooner ionise. A site has no value where none of that sort was converged, and may have none where its search suggests a lower one, so those that have one needn't be typical. Nor has it one in a method in which the hop is shallow, with a filled level at its start or a counted saddle over the conduction edge or within 0.3 eV of it. Two sites of a cell that give the same values, as where they lead to one form, count once. Each quantity is over the sites that have it in all the methods shown, and a method that lacks over a fifth of its sites isn't shown. Sites are grouped by the metals about the vacant site, the hydroxyl's O or the hydride, and for a level about the O that was taken out.", "film's_making": "The film is modelled by 8 cubic, periodic and stoichiometric cells of 174 atoms, with no surface and no hydrogen of their own. A learned potential cooled each from a melt, at 10 K/ps from 1,900 to 700 K, at no pressure. r²SCAN relaxed the cells to zero pressure, though a cube keeps a shear stress of about 1 GPa, and aged them: it put a vacancy (neutral, and +2) or a proton at each O, or a hydride beside each metal atom, relaxed, undid that and relaxed again, and kept any form that was over 0.04 eV lower with no O–O or metal–metal bond. A wider search can still find lower ones. A sputtered or ALD film isn't made so, and its structure may differ.", "known_errors": {"levels": "At 34 sites r²SCAN's search was repeated with twice the effort and another seed. Of their 60 forms, 49 kept their energy within 0.05 eV. Seven came out lower, by up to 0.4 eV (about 30% of r²SCAN's gap), and four higher, by up to 0.75. Forms in five compositions were relaxed again in cells eight times as large, in r²SCAN at the lower cutoff and with no new search. Some bare vacancies then gave their electrons to the band, and fell by 0.4 to 1.5 eV (30% of r²SCAN's gap or more), so the small cell can hold forms that a film wouldn't. They were all three neutral ones whose filled level lay within 0.3 eV of the conduction edge, three of 13 from there to 0.7, and seven of nine at +1 within 0.6, but none of 13 deeper forms. With electrons kept at the defect, 39 levels moved by 0.05 eV (root mean square; 4% of that gap), and 81 formation energies by 0.06, but 20 others, in which more than five atoms move over 0.5 Å, by 0.18 (15%). At the same structures, 16 r²SCAN levels differed in VASP by 0.04 eV, and 40 formation energies by 0.07 (root mean squares; 3 and 5% of the gap). From each method's conduction edge, 29 levels lay on average 0.57 eV higher in r²SCAN than in the RPA with G₀W₀'s edge, and 0.40 higher in HSE06 (19 and 14% of G₀W₀'s gap). DD-PBE0's and HISS's differed from the RPA's by 2 and 5% of it (root mean squares), though their gaps are 17% wider. Those tests were made before the hydroxyl was searched at −1. With about twice the starts its energy stayed within 0.05 eV at 17 of 24 sites, fell at six, by up to 0.3 eV (about 25% of r²SCAN's gap), and rose at one, by 0.4. A site then also starts from the whole cell's other minima, which lowered about one in eight, by a median of 0.3 eV and up to 1.2. Others may be missed by as much. In cells eight times as large, 20 forms with two electrons trapped beside one H were relaxed again too. Five of the nine whose filled level lay over r²SCAN's conduction edge or within 0.3 eV of it gave them to the band, but none of 11 deeper ones. With their electrons kept, their levels moved by 0.05 eV (root mean square; 3% of r²SCAN's gap). With the hydroxyl, 13 r²SCAN levels differed in VASP by 0.02 eV (2% of the gap), and 11 lay on average 0.57 eV over the RPA's, HSE06's 0.36 over, DD-PBE0's 0.04 under and HISS's 0.06 over (19, 12, 1 and 2% of G₀W₀'s gap). The correction for images puts its whole charge at the H, which by a model of two point charges lowers its level by about 0.02 eV.", "hops": "At 34 sites r²SCAN's search was repeated with twice the effort and another seed. Of their 50 lowest barriers, 37 stayed within 0.05 eV. The rest moved by a median of 24%, and three several-fold, mostly as the defect began in another form. At the full cutoff and with opposite finite differences, 12 hops' r²SCAN prefactors moved by 0.08 of a decade (root mean square; 20%), but the harmonic approximation itself wasn't tested. Converged again in cells eight times as large, in r²SCAN at the lower cutoff, 61 barriers moved by 0.10 eV (root mean square; 12% of their mean), and most where the defect rearranges the film widely. Nine more had saddles whose filled level lay over r²SCAN's conduction edge or within 0.3 eV of it, and at least four of those ionised. Even with their electrons kept at the defect, the nine fell by 25% on average (17% in HSE06 at those structures), and two by over 75%. At the same structures, 31 r²SCAN barriers differed in VASP by 0.05 eV (root mean square; 6%). Against the RPA at the same structures, 36 barriers of defects with H were on average 12% lower in r²SCAN, and 7 to 8% in HSE06 and DD-PBE0, while HISS's scattered by 12%. For 24 of bare vacancies, the root mean square difference was 5% in HSE06 and DD-PBE0, 10% in r²SCAN and 14% in HISS. "}, "lab_check": {"levels": "We found no measured thermodynamic level or formation energy of this defect in an amorphous film, so those and their trends with composition are unchecked. r²SCAN and HSE06 make H a shallow donor in crystalline ZnO, In₂O₃ and β-Ga₂O₃, as H or muonium is observed to be, while DD-PBE0 and HISS put its (+1/−1) level 0.3 eV under β-Ga₂O₃'s conduction edge. In dense amorphous InGaZnO₄ each method makes the lowest H⁺ stabler than the lowest H⁻ up to the conduction edge, in all eight cells, and in HSE06 no neutral atom was stable at any of 58 sites, as measured carriers and muons imply. A hydroxyl beside two trapped electrons, which was searched after that check, is stabler than the cell's lowest H⁺ at the edge in one of them in DD-PBE0 and HISS, and in none in r²SCAN or HSE06. With no bar set, H⁻'s filled level there (at the 50 or so sites where it stood out from the valence band) was on average 27% shallower in HSE06 than a measured state that grows with H but may be OH's, and 3 to 6% deeper in HISS and DD-PBE0. Five of hydrogen's harmonic wavenumbers in crystalline ZnO and In₂O₃ were 5.3% from measured ones in r²SCAN (root mean square, with the stretches' anharmonicity taken out), which just misses our bar of 5%. HSE06's gap of amorphous InGaZnO₄ is 21% under measured ones, and DD-PBE0's and HISS's are 8 to 9% over.", "hops": "We found no measurement of single hops in a film, or of H⁻'s, so only H⁺'s long-range diffusion was tested. For H⁺ in crystalline In₂O₃, HSE06's diffusivity at 450 °C was 6 times the measured one, within our bar of 30 times, but its activation energy was 44% (0.21 eV) too high, which misses our bar of 25%. In amorphous InGaZnO₄, HSE06's diffusivity (a geometric mean of eight cells) was off from four measured ones by a factor of 12 (from the logarithms' root mean square), within the bar of 30, being about 12 times too low at 100 °C and 19 times too high at 400. Its activation energy was 54% (0.44 eV) over the slope through those four, which misses the bar of 25%, and the other methods' were 46 to 68% over. The search was widened after the first comparison, in which HSE06 had a factor of 14 and 61%. The four are from one study, by way of a later paper's figure, of films rich in H whose ratio we took to be 1:1:1, and don't lie on one line: deuterium's slope up to 200 °C is 0.89 eV, and H's from 300 °C is 1.29. In crystalline ZnO, where we set no bar as measured slopes disagree, HSE06's diffusivity at 300 °C was about 85 times two measured ones, which traps may lower. Models of films' anneals and transistors' drift that were built on like calculations have missed their tests against measurements."}, "density_g/cm³": 5.81, "sites": "32 in 8 cells, each chosen at random, apart from its cell's others", "of_which_are_in_a_lower_form_of_their_cell,_to_which_the_defect_led,_and_needn't_be_typical": 1, "the level (+1/−1) from the conduction edge once each charge has made the most downhill of its lowest few hops, if any, in eV": {"sites": 30, "note": "At 7 of those 30 sites it rests on a form that is shallow in r²SCAN, with a filled level over the conduction edge or within 0.3 eV of it, and half or more of such forms ionised in a larger cell."}, "the formation energy at charge +1, in eV": {"sites": 31}, "the formation energy at charge −1, in eV": {"sites": 31, "note": "At 8 of those 31 sites it rests on a form that is shallow in r²SCAN, with a filled level over the conduction edge or within 0.3 eV of it, and half or more of such forms ionised in a larger cell."}, "the trapped electrons' Kohn–Sham level, where it's the highest filled one, at charge −1, from the conduction edge, in eV": {"sites": 30, "note": "It leaves out any site whose level is buried in the valence band in one of these methods, and so may be too shallow. At 11 of those 30 sites it rests on a form that is shallow in r²SCAN, with a filled level over the conduction edge or within 0.3 eV of it, and half or more of such forms ionised in a larger cell."}, "the formation energy at charge −1 with H⁻ alone, in eV": {"sites": 30}, "the highest filled Kohn–Sham level with over 8% on H, where that is near or over the valence edge, at charge −1, from the conduction edge, in eV": {"sites": 23, "note": "It leaves out any site whose level is buried in the valence band in one of these methods, and so may be too shallow."}, "log10 of the rate per second of the lowest hop found at charge +1 (the proton moves to another O), at 100 °C": {"sites": 30}, "log10 of the rate per second of the lowest hop found at charge +1 (the proton moves to another O), at 250 °C": {"sites": 30}, "log10 of the rate per second of the lowest hop found at charge +1 (the proton moves to another O), at 400 °C": {"sites": 30}, "log10 of the rate per second of the lowest hop found at charge −1 (H moves among the metals), at 100 °C": {"sites": 28}, "log10 of the rate per second of the lowest hop found at charge −1 (H moves among the metals), at 250 °C": {"sites": 28}, "log10 of the rate per second of the lowest hop found at charge −1 (H moves among the metals), at 400 °C": {"sites": 28}, "log10 of the rate per second of the lowest hop found at charge −1 (from H on metal to a hydroxyl), at 100 °C": {"sites": 12}, "log10 of the rate per second of the lowest hop found at charge −1 (from H on metal to a hydroxyl), at 250 °C": {"sites": 12}, "log10 of the rate per second of the lowest hop found at charge −1 (from H on metal to a hydroxyl), at 400 °C": {"sites": 12}}